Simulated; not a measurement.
{"fragment": "cyclo[CH(SiCl3)CHCHCHCH]", "formula": "SiC5H5Cl3", "face": "MnP-type RhSi(011)", "about": "Part of a network of reactions for the thermal atomic layer deposition of RhSi on itself. The slab was cut from the crystal at rev-vdW-DF2's lattice (a = 5.570, b = 3.107, c = 6.393 Å), and is 7.0 Å thick, with its lowest 50% of atoms held and Si outermost. In rev-vdW-DF2 it had the lowest surface energy of 38 endings of 9 low-index faces that aren't polar, each in its smallest cell, at chemical potentials midway between those of the film's equilibria with its two neighbouring solids. In rev-vdW-DF2's tests of this slab with Cl, CO and an adatom, a finer k-mesh than the energies' moved an energy of adsorption by up to 0.02 eV (1.2%), and more held layers by 0.05 eV (3.8%), where the percentages are of those energies' mean size. The film is taken to be this form of the crystal, though it may grow in another, or be amorphous.", "method": "Plane-wave PAW DFT. rev-vdW-DF2 made the structures and vibrations, from starts that learned potentials proposed, and r²SCAN+rVV10, optB88-vdW and RPBE are single points on those structures. optB88-vdW is close kin to rev-vdW-DF2, so their agreement shows little, and RPBE has no dispersion, so it binds large fragments too weakly. A star marks what is adsorbed. Each fragment is alone in its cell on a clean face, where a film that grows is crowded and rough. Energies are electronic, with no zero-point energy unless they say so. The slab is Rh48Si48, with its lowest 48 atoms held, in a cell of 1.58 nm² by 25 Å, with a dipole correction. Its k-mesh is 2×2 shifted for structures and 2×2 shifted for energies, which are extrapolated from a Gaussian smearing of 0.2 eV. Each energy had a search for lower electronic states. rev-vdW-DF2's also tested for a magnet, and the other methods have spin only where it found one. Free molecules and solids were relaxed in rev-vdW-DF2 too, in cells and meshes of their own, and each method has one cutoff for them and the slab. Atoms count as bonded within 1.22 times the sum of their covalent radii plus 0.1 Å, and hollows of different stacking aren't told apart. Wavenumbers are with the slab held still, so by the reduced mass the stretch of a bond to one of its atoms is too low, by up to about half where that atom is much the lighter.", "search": "The learned potential PET-MAD relaxed 112 starts, which were made by bringing the free molecule down onto the face, so a form that lies behind a barrier isn't among them. It then tried 96 changes to the lowest. Another learned potential relaxed 144 more starts. DFT relaxed 3 of the proposed structures.", "known_errors": ["Against 9 binding energies of H, O and small molecules on Ru, Rh and Ir, derived from measurements, the mean absolute error was 0.33 eV (29% of the mean size) in rev-vdW-DF2, 0.49 (43%) in r²SCAN+rVV10, 0.33 (29%) in optB88-vdW and 0.29 (25%) in RPBE. In rev-vdW-DF2, all of them were too strong. RPBE's error is mostly that of NH₃ and two alkanes, which it binds too weakly or not at all. In rev-vdW-DF2, 7 differences between them of over 0.2 eV (0.61 on average) were 25% off, and 100% had the right sign. So rev-vdW-DF2 missed our pass mark (0.2 eV and 25%, with differences under 50% off and 85% right in sign). Trends between faces are barely tested. No measured case had a halogen, a precursor or a large ligand, or was on Mo or a compound.", "A random 75 early fragments were searched again, about three times as hard and from another seed. In rev-vdW-DF2 that found a state over 0.1 eV lower (3% of a mean formation energy) in 6 of them, by at most 0.8 eV. The larger ones among them had had about 50 to 65 starts on PET-MAD, where later ones have 112."], "adsorption_energy_eV": {"reaction": "cyclo[CH(SiCl3)CHCHCHCH](g) → cyclo[CH(SiCl3)CHCHCHCH]*", "rev-vdW-DF2": -1.74, "r²SCAN+rVV10": -1.96, "optB88-vdW": -1.76, "RPBE": -0.47, "range": "1.49 eV, 101% of their mean size (0.22 eV without RPBE)", "signs": "agree"}, "formation_energy_eV": {"reaction": "3 HCl(g) + SiH4(g) + 5 CH4(g) → cyclo[CH(SiCl3)CHCHCHCH]* + 11 H2(g)", "rev-vdW-DF2": 1.7, "r²SCAN+rVV10": 2.12, "optB88-vdW": 1.56, "RPBE": 4.04, "range": "2.48 eV, 105% of their mean size (0.56 eV without RPBE)", "signs": "agree"}, "desorption": {"about": "Whole, by detailed balance with an ideal gas, assuming that every collision sticks with no barrier, on 15 sites a nm². It may react sooner. The adsorbate's atoms vibrate harmonically on a rigid slab, with imaginary modes and those under 50 cm⁻¹ raised to that, which understates the entropy of what is loosely bound.", "°C": [200, 300, 400], "rev-vdW-DF2_zero_point_change_on_adsorbing_eV": 0.03, "free_energy_of_adsorption_at_10_Pa_eV": {"rev-vdW-DF2": [-0.21, 0.1, 0.41], "r²SCAN+rVV10": [-0.43, -0.12, 0.18], "optB88-vdW": [-0.23, 0.08, 0.38]}, "log10_rate_constant_per_s": {"rev-vdW-DF2": [1.5, 4.6, 6.7], "r²SCAN+rVV10": [-0.9, 2.6, 5.1], "optB88-vdW": [1.3, 4.4, 6.6], "range": [2.4, 2.0, 1.6]}, "unbound_at_this_structure_or_too_weakly_bound_for_a_rate_in": ["RPBE"]}, "in_rev-vdW-DF2": {"bonded": "C to 1 Si (×2); C to 1 Rh (×2)", "bonds_to_the_slab_Å": {"C7–Si(s)": [1.93], "C9–Rh(s)": [2.41], "C11–Rh(s)": [2.51], "C13–Si(s)": [1.94]}, "own_bonds_Å": {"Cl1–Si2": 2.06, "Si2–Cl3": 2.06, "Si2–Cl4": 2.05, "Si2–C5": 1.87, "C5–C7": 1.57, "C7–C9": 1.51, "C9–C11": 1.38, "C5–C13": 1.56, "C11–C13": 1.51}, "bader_charge_e": -1.18, "bader_charges_e": {"Cl1": -0.73, "Si2": 2.8, "Cl3": -0.73, "Cl4": -0.73, "C5": -0.68, "C7": -0.59, "C9": -0.08, "C11": -0.09, "C13": -0.57}, "work_function_eV": {"clean": 4.84, "with_it": 4.98}, "d_band_centre_of_the_bonded_atoms_when_clean_eV": -2.07, "largest_move_of_a_slab_atom_Å": 0.27, "wavenumbers_cm-1": "15 22 30 81 89 98 151 160 177 199 243 272 288 380 439 558 569 582 649 712 748 755 764 867 890 896 941 980 999 1051 1073 1135 1173 1202 1237 1293 1441 2865 2961 2981 3086 3105", "poses_and_their_eV_above_it_on_the_structures_mesh": [["C to 1 Si (×2); C to 1 Rh (×2)", 0.0], ["C to 1 Si (×2); C to 1 Rh (×2)", 0.19], ["C to 1 Si (×2)", 0.22]], "structure_Å": "Cl1 0.00 0.00 4.73; Si2 -0.51 -1.95 4.32; Cl3 0.70 -3.19 5.41; Cl4 -2.46 -2.26 4.88; C5 -0.33 -2.26 2.49; H6 -1.01 -1.53 2.00; C7 1.15 -2.04 2.02; H8 1.78 -1.47 2.72; C9 1.65 -3.44 1.75; H10 2.71 -3.69 1.75; C11 0.63 -4.37 1.85; H12 0.79 -5.45 1.86; C13 -0.70 -3.72 2.10; H14 -1.34 -4.25 2.82; Si(s) 1.20 -1.34 0.22; Rh(s) 1.04 -3.77 -0.55; Si(s) -1.26 -3.90 0.26"}, "run_times": ["a search for a fragment's poses with the learned potential PET-MAD (110 atoms): 951 s on 16 vCPUs (AMD EPYC).", "relaxations with a learned potential, and not DFT (110 atoms): 22 s on one shared H100.", "rev-vdW-DF2 relaxation of a slab, 4 runs (96 to 110 atoms): 34 to 291 s each on 16 vCPUs (AMD EPYC).", "rev-vdW-DF2 single point on a slab, with a search for lower electronic states, 3 runs (96 to 110 atoms): 30 to 328 s each on 16 vCPUs (AMD EPYC).", "r²SCAN+rVV10 single point on a slab, with a search for lower electronic states, 2 runs (96 to 110 atoms): 138 to 346 s each on 16 vCPUs (AMD EPYC, Intel Xeon).", "optB88-vdW single point on a slab, with a search for lower electronic states, 2 runs (96 to 110 atoms): 26 to 41 s each on 16 vCPUs (AMD EPYC).", "RPBE single point on a slab, with a search for lower electronic states, 2 runs (96 to 110 atoms): 19 to 29 s each on 16 vCPUs (AMD EPYC).", "rev-vdW-DF2 force constants of an adsorbate by finite differences in the DFT code, 3 runs (110 atoms): 588 to 797 s each on 16 vCPUs (AMD EPYC)."]}